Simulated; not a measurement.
{"formula": "Sc2Ru3Al", "space_group": "Cmmm", "property": "relaxed structure and formation energy", "method": {"name": "r²SCAN", "program": "dft", "known_error": "On alloys and other crystals with few anions or none in our tests, it missed measured formation enthalpies by 0.05 eV per atom and volumes by 1.5% on average. Its competing phases and elements may have used any of our builds. Put on one zero, their energies agreed within 0.13 meV per atom in nine of ten, but about one magnetic run in fifty ended in another state."}, "notes": ["A learned potential took the relaxation's first steps, and DFT finished it. No distortion of lower symmetry was looked for, except any that an order of spins or orbitals brings, so the crystal may be unstable against one.", "The hull is built from a list of measured and predicted phases of these elements, in the same method. Most of those were relaxed by a learned potential and then loosely by DFT, which in a few left the potential's cell as it was.", "In our tests the cohesive energies of 22 transition metals missed by 0.4 eV per atom on average, and a compound carries its elements' errors in proportion.", "The states at the Fermi level are averaged over about 0.1 eV.", "A label such as Ru1 counts that element's sites, in the structure's order.", "The formation energy is relative to hcp Sc (ferromagnetic in r²SCAN, unlike the real metal; the moments lower that metal by about 40 meV per Sc atom), hcp Ru and fcc Al.", "Our list of phases has no other structure of this formula, so none was compared."], "structure": {"cell": {"a": 4.365, "b": 13.228, "c": 3.173}, "sites": [["Sc", "4i", 0, 0.3372, 0], ["Ru", "2c", 0.5, 0, 0.5], ["Ru", "4j", 0, 0.1602, 0.5], ["Al", "2a", 0, 0, 0]], "relaxed_in": "r²SCAN", "before_relaxation": {"source": "a calculated one from the Alexandria database", "space_group": "Cmmm", "cell": {"a": 4.376, "b": 13.269, "c": 3.215}, "sites": [["Sc", "4i", 0, 0.3372, 0], ["Ru", "2c", 0.5, 0, 0.5], ["Ru", "4j", 0, 0.1604, 0.5], ["Al", "2a", 0, 0, 0]]}}, "values": {"formation_energy_eV_per_atom": -0.593, "energy_above_hull_meV_per_atom": 17, "cohesive_energy_eV_per_atom": 5.68, "band_gap_eV": 0.0, "states_at_fermi_level_per_eV_per_atom": 0.77, "unenhanced_sommerfeld_coefficient_mJ_per_K2_per_mol_of_atoms": 1.81, "density_g_per_cm3": 7.61, "volume_Å3_per_atom": 15.27, "magnetic_order": "none", "dimensions_of_bonding": 3, "is_polar": false, "nearest_neighbours_Å": {"Ru–Al": 2.65, "Sc–Ru": 2.68}, "neighbours": {"Sc": "8 Ru (2 at 2.68, 4 at 2.70 and 2 at 2.83 Å), 2 Al at 3.07 Å and 4 Sc (2 at 3.17 and 2 at 3.18 Å)", "Ru1": "4 Sc at 2.68 Å, 4 Al at 2.70 Å and 6 Ru (4 at 3.04 and 2 at 3.17 Å)", "Ru2": "2 Al at 2.65 Å, 6 Sc (4 at 2.70 and 2 at 2.83 Å) and 6 Ru (2 at 3.04, 2 at 3.17 and 2 at 3.23 Å)", "Al": "8 Ru (4 at 2.65 and 4 at 2.70 Å) and 4 Sc at 3.07 Å"}, "shortest_distances_of_other_pairs_Å": {"Al–Al": 3.17}, "lowest_mixture_of_other_formulas": [{"formula": "ScRu", "space_group": "Pm-3m", "share_of_atoms": 0.667, "formation_energy_eV_per_atom": -0.559, "structure_is_from": "the Materials Project"}, {"formula": "RuAl", "space_group": "Pm-3m", "share_of_atoms": 0.333, "formation_energy_eV_per_atom": -0.712, "structure_is_from": "the Materials Project"}], "energy_above_that_mixture_meV_per_atom": 17}, "notes_on_the_results": {"notes": ["No lower state came from starting with parallel or opposed spins."]}, "run_times": {"relaxation_and_ground_state": ["The learned potential PET-MAD, first guess at the structure, which DFT may not use (6 atoms): 15 s on 4 vCPUs (Intel Xeon).", "r²SCAN single point, 13 runs: from 7 s (6 atoms, 336 k-points, light settings) to 25 s (12 atoms, 192 k-points, spin-polarised, light settings) on 4 vCPUs (AMD EPYC), summing to 3.2 min.", "r²SCAN relaxation (6 atoms, 384 k-points, 6 steps): 21 s on 4 vCPUs (AMD EPYC).", "r²SCAN relaxation (6 atoms, 972 k-points, 5 steps): 11 s on 16 vCPUs (AMD EPYC).", "r²SCAN single point with band energies (6 atoms, 480 k-points, bands at 382 k-points): 8 s on 16 vCPUs (AMD EPYC).", "Together these used 20 vCPU-minutes."]}}